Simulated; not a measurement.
{"formula": "Ca2RuGa", "space_group": "R3m", "property": "plasma frequency and Fermi velocity", "method": {"name": "r²SCAN+rVV10", "program": "The DFT code and BoltzTraP2 26.3.1", "known_error": "In our tests on 28 metals, its plasma frequencies missed the measured ones by 13% in the median and were mostly too high, most of all in the magnets Fe and FeSn, at 1.7 and 2.6 times the measured."}, "notes": ["BoltzTraP2 interpolated the bands from 213 irreducible k-points. The sums over the Fermi surface are at 300 K, without spin–orbit coupling. The plasma frequency is Drude's, unscreened. All electrons are taken to have one mean free path λ, which isn't calculated. Correlations that make electrons heavier are left out.", "These are the figures of the magnetic order that is given, and can change much with that order."], "caution": "The crystal's structure or ground state is in some doubt; see the notes after the results.", "values": {"plasma_frequency_eV": 3.56, "rms_fermi_velocity_1e5_m_per_s": 4.4, "resistivity_times_mean_free_path_1e-16_ohm_m2": 19.7, "lowest_plasma_frequency_eV": 2.91, "highest_plasma_frequency_eV": 3.85, "resistivity_times_mean_free_path_along_best_axis_1e-16_ohm_m2": 17.8, "resistivity_times_mean_free_path_along_worst_axis_1e-16_ohm_m2": 25.3, "spin_polarisation_of_current_percent": -6}, "structure": {"cell": {"a": 4.213, "c": 21.634}, "sites": [["Ca", "3a", 0, 0, 0], ["Ca", "3a", 0, 0, 0.176], ["Ru", "3a", 0, 0, 0.4207], ["Ga", "3a", 0, 0, 0.7549]], "relaxed_in": "r²SCAN+rVV10", "starting_structure": "a calculated one from the Alexandria database"}, "ground_state": {"method": "r²SCAN+rVV10", "program": "dft", "energy_above_hull_meV_per_atom": 93, "magnetic_order": "ferromagnetic", "kind_of_order_is_decided_in_this_method": false}, "notes_on_the_results": {"notes": ["The plasma frequency is 3.85 eV in the ab plane and 2.91 along c, with a root mean square of 3.56.", "The resistivity times λ is 17.8 × 10⁻¹⁶ Ω m² in the ab plane and 25.3 along c, with a harmonic mean of 19.7.", "The mean plasma frequency is 2.44 eV for the majority spin and 2.60 eV for the minority spin, which add in squares. In these sums the two spins have 0.37 and 0.33 states per eV and atom, with root-mean-square velocities of 4.13 and 4.68 × 10⁵ m/s. With one relaxation time, the current's spin polarisation is 6%, in favour of the minority spin.", "The remaining notes are on the crystal's structure and ground state.", "The magnetic order is undecided, since a rougher run with opposed spins, which are slight within the atomic spheres, ended near or below parallel spins and wasn't followed up. DFT often gives a metal weak moments that the real one lacks, so this one's may not be real."]}, "run_times": {"this_property": ["r²SCAN+rVV10 single point with band energies, 5 runs (4 atoms, 2,048 k-points, spin-polarised): from 24 s to 57 s (both of those: bands at 213 k-points) on 16 vCPUs (AMD EPYC), summing to 3.6 min.", "BoltzTraP2, band interpolation and Boltzmann transport, 2 runs (4 atoms, 7 bands): 7 s (98 irreducible k-points) and 7 s (213 irreducible k-points) on 4 vCPUs (Intel Xeon).", "Together these used 59 vCPU-minutes."]}}